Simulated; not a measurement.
{"formula": "H2TeO4", "space_group": "P2_1/c", "property": "band gap", "method": {"name": "HSE06, without phonons or spin–orbit coupling, but for the values that name the coupling", "program": "dft", "known_error": "In our tests on 150 semiconductors to which it gave 1 to 4 eV, HSE06 missed the measured gap by 0.3 eV on average, and was up to about 1 eV too narrow in ionic ones."}, "notes": ["The change that spin–orbit coupling makes to the gap is from HSE06 made self-consistent with it."], "structure": {"cell": {"a": 5.842, "b": 4.847, "c": 5.222, "beta": 116.84}, "sites": [["H", "4e", 0.3984, 0.2407, 0.3054], ["Te", "2a", 0, 0, 0], ["O", "4e", 0.1131, 0.6846, 0.8624], ["O", "4e", 0.3419, 0.1346, 0.1273]], "relaxed_in": "r²SCAN+rVV10", "starting_structure": "a calculated one from the Open Quantum Materials Database"}, "values": {"band_gap_eV": 3.84, "gap_type": "direct", "valence_top_at": "Γ", "conduction_bottom_at": "Γ", "least_direct_gap_eV": 3.84, "band_gap_with_spin_orbit_eV": 3.84, "least_direct_gap_with_spin_orbit_eV": 3.84}, "ground_state": {"method": "r²SCAN+rVV10", "program": "dft", "energy_above_hull_meV_per_atom": 0, "band_gap_eV": 2.65, "band_gap_with_spin_orbit_eV": 2.66, "magnetic_order": "none"}, "run_times": {"this_property": ["HSE06 single point with band energies (14 atoms, 80 k-points, bands at 4 k-points): 16 s on 16 vCPUs (Intel Xeon).", "HSE06 single point (14 atoms, 36 k-points): 7 s on 16 vCPUs (AMD EPYC).", "HSE06+SOC single point (14 atoms, 36 k-points): 26 s on 16 vCPUs (AMD EPYC).", "Together these used 13 vCPU-minutes."]}}